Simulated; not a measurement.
{"formula": "Sb2OSe2", "space_group": "C2/m", "property": "refractive index and optical absorption", "method": {"name": "r²SCAN+rVV10 by independent particles, moved to HSE06's gap, without excitons, local fields, phonons or spin–orbit coupling", "program": "dft", "known_error": "In our tests on 54 crystals with direct gaps over 1.2 eV, it missed the refractive index measured below the gap by 3% on average, while Abbe numbers were about a quarter too high, and absorption near the edge was often only half the measured."}, "notes": ["Local fields would lower the index and the absorption most for light polarised perpendicular to its layers. In our tests on four layered semiconductors, that index less the one within the layers was 0.2 to 0.6 too high, so a large birefringence may be half the real one, and a small one many times too small or of the wrong sign. If p, d or f levels of Sb form a band edge, spin–orbit coupling mixes them, which can brighten a weak or forbidden transition, though not one that parity forbids, and can shrink the spread between polarisations.", "The onsets share the error of HSE06's gap. In our tests on 150 semiconductors to which it gave 1 to 4 eV, HSE06 missed the measured gap by 0.3 eV on average, and was up to about 1 eV too narrow in ionic ones.", "Coordinates of k are in the reciprocal axes of the conventional cell.", "The remaining notes are on the crystal's structure and ground state.", "Without spin–orbit coupling, a narrow gap in r²SCAN+rVV10 of a compound of Sb, Te, Hg or Tl can be too wide as well as too narrow."], "caution": "Some of these results are doubtful; see the notes after them.", "values": {"refractive_index_at_long_wavelengths": 3.26, "electronic_permittivity": 10.6, "refractive_index_at_589_nm": 3.88, "refractive_index_at_589_nm_by_polarisation": {"at 15° from a": 3.54, "at 29° from c": 3.97, "along b": 4.11}, "birefringence_at_long_wavelengths": 0.351, "birefringence_at_589_nm": 0.573, "abbe_number": null, "onset_of_direct_absorption_at_1_per_μm_eV": 1.54, "onset_above_band_gap_eV": 0.12, "onset_of_direct_absorption_at_10_per_μm_eV": 2.38, "direct_absorption_at_589_nm_per_μm": 3.2, "efficiency_of_an_ideal_solar_cell_0.5_μm_thick_by_direct_absorption_percent": 27.3}, "structure": {"cell": {"a": 11.375, "b": 4.107, "c": 10.526, "beta": 103.52}, "sites": [["Sb", "4i", 0.1144, 0, 0.3786], ["Sb", "4i", 0.2009, 0, 0.8713], ["O", "4i", 0.2586, 0, 0.0677], ["Se", "4i", 0.3462, 0, 0.4129], ["Se", "4i", 0.4131, 0, 0.8119]], "relaxed_in": "r²SCAN+rVV10", "starting_structure": "a guess, made by putting other elements into another crystal's structure, and relaxing or resizing it with learned potentials"}, "ground_state": {"method": "r²SCAN+rVV10", "program": "dft", "energy_above_hull_meV_per_atom": 6, "magnetic_order": "none"}, "notes_on_the_results": {"notes": ["Every transition is moved up by 0.37 eV, which makes the least direct gap 1.53 eV, as in HSE06. The band gap in HSE06 is 1.42 eV, and without phonons nothing is absorbed between the two.", "The transition across r²SCAN+rVV10's least direct gap, at the zone-boundary point k = (1, 0, −0.5), is weak: its Kane energy 2|p|²/m is 0.79 eV, as a mean over polarisations. The first transition at that point whose mean Kane energy is 1 eV or more lies 0.71 eV higher.", "Some polarisation reaches 1 per μm at 1.53 eV, and at 1.75 eV all of them do, a spread of 0.22 eV. The first polarisation lies at 32° from a and the last at 44° from c, 89° apart.", "Up to 9 eV, the mean ε₂, smoothed by 0.1 eV, has a peak of 21 at 3.8 eV.", "Light of 589 nm lies above the direct gap, so the index there is the real part of a complex one, which we haven't tested and which can change fast with the wavelength. The mean index rises by 0.5748 from 656 to 486 nm, for an Abbe number of 5.0, which doesn't count, since the crystal absorbs at or near those wavelengths.", "Sunlight (AM1.5G) offers 32.0 mA/cm² above the band gap of 1.42 eV, of which a film 500 nm thick on a mirror, with no reflection at its front, absorbs 26.5 by direct transitions. With only the radiative loss of a perfect absorber with that gap, a film's efficiency would be 27.3%.", "Spin–orbit coupling, which is left out, narrows the least direct gap by 0.07 eV, and may move the onsets by as much.", "The remaining notes are on the crystal's structure and ground state.", "The crystal's relaxation began in space group P-1 with 20 atoms in the primitive cell, and ended within 0.03 Å of the higher symmetry of space group C2/m."]}, "run_times": {"this_property": ["HSE06 single point with band energies (10 atoms, 80 k-points, bands at 6 k-points): 19 s on 16 vCPUs (AMD EPYC).", "r²SCAN+rVV10 single point with independent-particle optics (10 atoms, 80 k-points, 40-point k-mesh for the optics, 113 bands, k·p interpolation between the k-points): 69 s on 4 vCPUs (Intel Xeon).", "r²SCAN+rVV10 single point with independent-particle optics (10 atoms, 80 k-points, 1 k-point for the optics, 16 empty bands): 55 s on 4 vCPUs (Intel Xeon).", "Together these used 13 vCPU-minutes."]}}